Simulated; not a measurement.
{"series": "Core levels after a step on bare Ru(0001): TaL₅ dissociates at its bond to L", "what_changes": "the ligand L", "about": "These values are gathered from the members' own records, and the series may have further members that aren't given here. A pair of members is compared in the methods that have both. The methods disagree on it if two put it in opposite orders, each by more than any stated margin, and it's otherwise too close to tell if one is within that margin. Signs are counted likewise. A percentage is null where the mean size is within the margin. Agreement between methods doesn't show that they're right.", "quantities": [{"quantity": "Ta 4f7/2 binding energy from the Fermi level, in eV", "methods_and_checks": ["Plane-wave PAW DFT in VASP 6.6.1, as the difference of total energies with and without a core hole, corrected on a surface for the hole's periodic images. Each functional takes the same structure, which r²SCAN+rVV10 in our DFT code relaxed, mostly from a learned potential's proposal. Each element's binding energies are tied to one measured line, so the functionals' agreement on their size shows little, and it's their changes between members that test them. The runs have a frozen core, and on our test molecules r²SCAN's 2p shifts of Al, Si, P and S were on average 6 to 7% larger than all-electron PySCF's, by up to 0.6 eV, and some metals' were off by as large a share or more. A small shift whose initial- and final-state parts nearly cancel can be off by a larger one. A member with unlike atoms of an element gives the sort that its note names. Unless the quantity names an element, that atom can be of another element from one member to the next, as the one that binds comes first. Outside metals each face has its own zero, its vacuum level, so a change of binding energy between faces includes that of their potentials, and spectra wouldn't show it as it stands. Members can differ in their site and coverage, and their own records have the known errors."], "members": [{"member": "Cl", "note": "4f7/2 of Ta in Cl4Ta, bonded to 4 Cl, and to 2 Ru of the surface; its sort is unchecked against measurements", "r²SCAN": 24.17, "RPBE": 23.93, "PBEsol": 23.87}, {"member": "NMe₂", "note": "4f7/2 of Ta in C8H24N4Ta, bonded to 4 N, and to 3 Ru of the surface; its own record has a doubt; its sort is unchecked against measurements", "r²SCAN": 23.98, "RPBE": 23.76, "PBEsol": 23.66}], "agreement": {"margin": 0.1, "all methods": {"on_each_member's_sign": {"agree": 2, "disagree": 0}, "on_each_pair's_order": {"agree": 1, "disagree": 0}}, "RPBE against r²SCAN": {"on_each_member's_sign": {"agree": 2, "disagree": 0}, "on_each_pair's_order": {"agree": 1, "disagree": 0}, "mean_difference": -0.23, "mean_absolute_difference_as_percent_of_the_mean_size": 1.0, "mean_absolute_difference_in_changes_between_members_as_percent_of_their_mean_size": 10.5}, "PBEsol against r²SCAN": {"on_each_member's_sign": {"agree": 2, "disagree": 0}, "on_each_pair's_order": {"agree": 1, "disagree": 0}, "mean_difference": -0.31, "mean_absolute_difference_as_percent_of_the_mean_size": 1.3, "mean_absolute_difference_in_changes_between_members_as_percent_of_their_mean_size": 10.5}}}, {"quantity": "shift from the substrate's own line, of a surface atom that the species has changed, in eV", "methods_and_checks": ["Plane-wave PAW DFT in VASP 6.6.1, as the difference of total energies with and without a core hole, corrected on a surface for the hole's periodic images. Each functional takes the same structure, which r²SCAN+rVV10 in our DFT code relaxed, mostly from a learned potential's proposal. Each element's binding energies are tied to one measured line, so the functionals' agreement on their size shows little, and it's their changes between members that test them. The runs have a frozen core, and on our test molecules r²SCAN's 2p shifts of Al, Si, P and S were on average 6 to 7% larger than all-electron PySCF's, by up to 0.6 eV, and some metals' were off by as large a share or more. A small shift whose initial- and final-state parts nearly cancel can be off by a larger one. A member with unlike atoms of an element gives the sort that its note names. Unless the quantity names an element, that atom can be of another element from one member to the next, as the one that binds comes first. Outside metals each face has its own zero, its vacuum level, so a change of binding energy between faces includes that of their potentials, and spectra wouldn't show it as it stands. Members can differ in their site and coverage, and their own records have the known errors."], "members": [{"member": "Cl", "note": "3d5/2 of surface Ru bonded to 9 Ru, and to Ta of the species; its sort is unchecked against measurements", "r²SCAN": -0.27, "RPBE": -0.27, "PBEsol": -0.29}, {"member": "NMe₂", "note": "3d5/2 of surface Ru bonded to 9 Ru, and to N of the species; its own record has a doubt; its sort is unchecked against measurements", "r²SCAN": -0.18, "RPBE": -0.17, "PBEsol": -0.15}], "agreement": {"margin": 0.1, "all methods": {"on_each_member's_sign": {"agree": 2, "disagree": 0}, "on_each_pair's_order": {"agree": 0, "disagree": 0, "too_close_to_tell": 1}}, "RPBE against r²SCAN": {"on_each_member's_sign": {"agree": 2, "disagree": 0}, "on_each_pair's_order": {"agree": 0, "disagree": 0, "too_close_to_tell": 1}, "mean_difference": 0.005, "mean_absolute_difference_as_percent_of_the_mean_size": 2.2, "mean_absolute_difference_in_changes_between_members_as_percent_of_their_mean_size": null}, "PBEsol against r²SCAN": {"on_each_member's_sign": {"agree": 2, "disagree": 0}, "on_each_pair's_order": {"agree": 0, "disagree": 0, "too_close_to_tell": 1}, "mean_difference": 0.005, "mean_absolute_difference_as_percent_of_the_mean_size": 11.1, "mean_absolute_difference_in_changes_between_members_as_percent_of_their_mean_size": null}}}]}